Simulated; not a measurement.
{"material": "amorphous Si₆₉Al₁₇Ca₁₄ oxide", "nominal_atomic_percent": {"Al": 6.13, "Ca": 5.05, "O": 63.96, "Si": 24.86}, "how_its_cells_were_made": "The learned potential PET-MAD-S 1.6 cooled 6 melts of about 99 atoms (starting temperature 3800 to 4500 K) at 84 to 99 K/ps, with its pressure corrected to DFT's, to 45% of their starting temperature, and then to 300 K in a few ps. VASP, in r²SCAN+rVV10 without spin, then relaxed each glass's atoms and volume at 0 K. Springs kept the hot anions from pairing. So fast a quench leaves more disorder than a real glass has, and the composition may really crystallise or unmix.", "cell": "Number 4 of 6. One cell's values scatter about the glass's.", "atoms_in_the_cell": {"Al": 6, "Ca": 5, "O": 62, "Si": 24}, "structure": {"method": "A learned potential's quench, last relaxed in r²SCAN+rVV10 by our DFT code.", "cubic_cell_side_angstrom": 11.124, "positions_angstrom": {"Al": [[7.06, 10.0, 10.04], [5.28, 7.48, 10.32], [1.36, 3.06, 7.48], [8.71, 4.5, 2.92], [6.14, 5.36, 0.91], [3.62, 6.8, 1.46]], "Ca": [[0.04, 5.62, 0.6], [8.83, 7.39, 9.45], [3.45, 3.28, 1.94], [6.83, 1.97, 1.47], [8.36, 3.43, 6.55]], "O": [[5.53, 3.11, 3.12], [6.32, 9.46, 2.09], [10.87, 7.45, 10.43], [10.93, 8.12, 2.53], [7.85, 3.82, 4.34], [1.85, 8.44, 4.11], [4.74, 3.39, 9.33], [10.77, 9.98, 0.13], [4.26, 0.77, 9.58], [0.77, 9.32, 6.35], [7.34, 0.73, 6.32], [0.69, 6.35, 5.52], [9.29, 1.54, 7.74], [3.38, 6.1, 5.57], [5.19, 4.98, 7.3], [1.04, 2.23, 5.96], [11.05, 3.25, 8.46], [9.0, 5.39, 10.41], [7.26, 4.15, 8.69], [6.16, 8.64, 9.44], [8.07, 9.07, 0.07], [9.27, 3.17, 1.98], [9.87, 5.75, 2.64], [2.74, 1.86, 3.77], [0.78, 3.56, 1.22], [3.74, 7.48, 11.01], [4.47, 5.25, 1.43], [4.65, 1.7, 0.95], [8.33, 7.88, 2.46], [9.54, 7.33, 4.71], [6.96, 3.93, 0.18], [5.72, 5.31, 4.8], [7.07, 5.15, 2.48], [2.45, 10.84, 5.05], [5.46, 9.16, 4.58], [5.25, 1.73, 7.43], [8.96, 2.71, 10.07], [1.89, 4.65, 7.11], [6.47, 7.14, 0.7], [4.9, 0.86, 5.06], [4.09, 10.19, 0.31], [10.63, 1.15, 1.36], [10.91, 1.0, 9.83], [1.85, 9.2, 10.12], [4.12, 10.68, 2.99], [5.52, 7.4, 6.5], [4.25, 7.92, 2.64], [1.81, 0.34, 0.3], [1.93, 4.22, 4.45], [3.34, 8.76, 6.26], [2.65, 2.19, 8.19], [5.66, 5.8, 9.86], [9.45, 10.23, 6.59], [9.53, 5.17, 6.35], [6.42, 0.22, 10.98], [10.7, 9.43, 8.75], [10.03, 7.62, 7.17], [5.45, 10.16, 6.94], [1.9, 6.67, 1.98], [7.94, 10.62, 8.7], [0.14, 2.46, 3.54], [1.98, 9.28, 1.65]], "Si": [[5.65, 4.6, 8.8], [7.32, 8.41, 1.34], [1.95, 5.33, 5.69], [4.91, 5.96, 6.05], [2.5, 9.96, 0.29], [10.1, 2.13, 9.06], [10.83, 2.64, 1.97], [5.7, 0.56, 6.43], [9.67, 7.31, 3.11], [4.81, 0.49, 11.06], [4.95, 8.87, 6.08], [4.99, 9.27, 3.02], [10.24, 6.5, 5.94], [2.08, 9.31, 5.43], [8.11, 4.09, 10.16], [6.36, 4.29, 3.75], [4.15, 2.04, 8.61], [10.55, 9.18, 7.17], [1.42, 8.11, 2.59], [0.25, 8.93, 10.15], [8.48, 0.15, 7.37], [3.57, 0.5, 4.2], [0.19, 0.37, 0.14], [1.43, 2.66, 4.5]]}}, "density": {"method": "The volume that VASP's r²SCAN+rVV10 gave after the learned potential's quench.", "known_error": "It was 4% from the measured density (root mean square) in 45 oxide glasses and dense films.", "g_per_cm3": 2.45}, "thermal_conductivity": {"method": "Calculated by the harmonic theory of Allen and Feldman, in r²SCAN+rVV10 without spin, by our plane-wave PAW DFT code. That relaxed the cell's atoms again at its volume, to 0.003 eV/Å, and found its force constants by perturbation theory, at 500 eV and Γ. They were interpolated to 4×4×4 wavevectors, with the long-ranged forces of the Born charges. A mode's diffusivity sums its couplings to the others by the heat flux, and we gave that sum's delta function a Gaussian's standard deviation of 1.5 meV, which is four spacings of the lower half of the modes. The modes have Bose–Einstein statistics, and the structure is frozen at every temperature. Anharmonicity, the long free paths of sound waves, any electrons' heat and a film's interfaces are left out.", "known_error": "It usually reads low, and it failed its check on films. For about 55 bulk oxide glasses at room temperature, it gave a median 0.8 of the measured value, and 0.65 to 1.1 for eight in ten. About a quarter of those were measured as diffusivities, which we multiplied by our own heat capacities. For 19 oxide and nitride films the median was 0.8 too, but that range was 0.5 to 1.6, and it predicted the changes between one laboratory's films no better than assuming none. In–Zn and In–Ga–Zn oxides read 0.45 to 0.75, and no oxide of Hf or Zr could be checked. Other temperatures are nearly unchecked, and the cold values can be much lower still, as Si₃N₄'s was at 100 K.", "cautions": ["Some of these results are doubtful; see the notes after them."], "at_300_k_w_per_m_k": 0.991, "along_x_y_and_z_at_300_k_w_per_m_k": [1.03, 0.955, 0.993], "by_temperature_w_per_m_k": {"100 K": 0.52, "150 K": 0.706, "200 K": 0.833, "250 K": 0.924, "300 K": 0.991, "400 K": 1.08, "500 K": 1.14, "600 K": 1.18}, "notes_on_the_results": {"cautions": ["In this cell, some interpolated modes away from Γ are imaginary, and are left out."]}}, "dielectric_response": {"method": "Perturbation theory in r²SCAN+rVV10 by our DFT code, on a shifted 2×2×2 mesh, with the ions' part from the harmonic modes at Γ. One soft mode can dominate that part in a cell.", "known_error": "These weren't themselves checked against measurements. In 356 oxide cells both constants were a median 2% above those of a method in VASP, whose static constant erred by about 25% against measured oxides. That one was 1.6 to 1.8 times too high for five of nine films with much La or Zr, and only 0.4 to 0.6 of the four highest measured constants, those of Nb₂O₅, SrTa₂O₆, LaLuO₃ and a bismuth borate.", "electronic_dielectric_constant": 2.33, "static_dielectric_constant": 6.95, "mean_born_charges_e": {"Al": 2.55, "Ca": 2.35, "O": -1.67, "Si": 3.19}}, "run_times": ["r²SCAN+rVV10 relaxation, perturbation theory with a field and Allen–Feldman sums in our DFT code (97 atoms): 377 s on 16 vCPUs (AMD EPYC)."]}